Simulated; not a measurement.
{"formula": "PuNi2Si2", "space_group": "I4/mmm", "property": "orbital make-up of the electronic states", "method": {"name": "r²SCAN, with Löwdin's projections of the states", "program": "our DFT code", "known_error": "In our tests on 61 crystals, our DFT code and VASP agreed within 0.05 eV on a centre and 1 point on a share nine times in ten, but another choice of orbitals often changes a share by 10 to 60% of itself, and typically moves a centre by 0.1 eV, or by 0.3 for an early metal's d and 0.7 for a metal's p."}, "notes": ["Our DFT code projects the states on free atoms' orbitals, made orthogonal by Löwdin's method, and our own script averages over energy, so counts and shares are approximate.", "A shell's centre is the mean energy of the middle 80% of its filled states, over all its element's atoms, and its marks are the means around their 10% and 90% points. Its count includes its share of the bonds, so a formally empty shell has one too.", "Energies are from the Fermi level, and states are counted down to −12 eV, or −17 for Pu 6d and Si 3p. A shell may have gaps between its marks, so its centre is a mean and needn't be a level. Weight in a distant band can pull a mark far out, and the centre too.", "In reality the 5f states of Pu are much changed by spin–orbit coupling and by correlation, which are left out, so their figures are only a rough guide.", "Densities of states are of both spins, and are converged to about 5%, except beside narrow peaks and in dips. Those at the Fermi level are averaged over about 0.1 eV, so beside a steep edge they take in its tail.", "The rest of the states lies in shells that aren't named, such as most elements' outer s, or in no orbital, as between the atoms. Most metals' empty p shells aren't projected on, so their neighbours' counts and shares take in part of that weight.", "The d shell of Pu is wide enough to take in part of the neighbours' states, so its weight in the filled states and at the Fermi level can be too high.", "The remaining notes are on the crystal's structure and ground state.", "A partly filled 5f shell has several states in r²SCAN, and a calculation can end in one that is up to 0.1 eV per atom above the lowest, with another gap and another ranking of the magnetic orders. In our tests, r²SCAN's volumes for metals with moments on plutonium ran from 6% too small to 10% too large.", "The ground state's moments on plutonium are the spins alone, without the orbital moments that spin–orbit coupling brings. The real moments on plutonium, and their order, may be quite different, and in many such metals they vanish.", "DFT can miss strong correlation in the 5f bands of plutonium, so the real states at the Fermi level may be quite different.", "r²SCAN can give a metal moments that are too large, or that the real one lacks, and can choose the wrong order."], "caution": "The crystal's structure or ground state is in some doubt; see the notes after the results.", "structure": {"cell": {"a": 3.946, "c": 9.631}, "sites": [["Pu", "2a", 0, 0, 0], ["Ni", "4d", 0, 0.5, 0.25], ["Si", "4e", 0, 0, 0.3719]], "relaxed_in": "r²SCAN", "starting_structure": "a calculated one from the Materials Project"}, "values": {"filled_shells": {"Pu 6d": {"electrons_per_atom": 2.8, "centre_eV": -3.53, "lower_mark_eV": -8.9, "upper_mark_eV": -0.4}, "Pu 5f": {"electrons_per_atom": 5.3, "centre_eV": -1.04, "lower_mark_eV": -2.3, "upper_mark_eV": -0.3}, "Ni 3d": {"electrons_per_atom": 8.8, "centre_eV": -2.37, "lower_mark_eV": -3.9, "upper_mark_eV": -0.9}, "Si 3p": {"electrons_per_atom": 2.8, "centre_eV": -3.51, "lower_mark_eV": -6.2, "upper_mark_eV": -0.9}}, "states_at_the_fermi_level_per_eV_per_atom": 0.96, "mean_states_per_eV_per_atom_in_ranges_from_the_fermi_level": {"−1.5 to 0 eV": 1.23, "−0.3 to 0 eV": 0.95, "0 to 0.3 eV": 0.85, "0 to 1.5 eV": 0.59}, "shares_at_the_fermi_level_percent": {"Pu 5f": 35, "Ni 3d": 33, "Si 3p": 16, "Pu 6d": 12, "the rest": 4}, "states_at_the_fermi_level_per_eV_per_atom_of_its_element": {"Pu 6d": 0.56, "Pu 5f": 1.7, "Ni 3d": 0.8, "Si 3p": 0.37}}, "ground_state": {"method": "r²SCAN", "program": "our DFT code", "energy_above_hull_meV_per_atom": 0, "magnetic_order": "antiferromagnetic"}, "notes_on_the_results": {"notes": ["Within 1.5 eV of the Fermi level the density of states, per eV and atom and averaged over about 0.1 eV, is highest (1.80) at −0.60 eV. It stays above half of that from −0.97 to +0.13 eV. Within 1.5 eV of the Fermi level it is lowest (0.21) at the upper end of that range.", "The remaining notes are on the crystal's structure and ground state.", "Learned potentials relaxed some other structures of this formula and put them higher, and DFT didn't calculate them, so one may still be lower."]}, "run_times": {"this_property": ["Our DFT code, r²SCAN single point with density of states (10 atoms, 448 k-points, 2,352-point k-mesh for the density of states, spin-polarised): 95 s on 16 vCPUs (Intel Xeon)."]}}